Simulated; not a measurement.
{"formula": "Cu3SbS2", "space_group": "C2/m", "property": "band gap", "method": {"name": "HSE06, without phonons or spin–orbit coupling", "program": "dft", "known_error": "In our tests HSE06 closed several narrow gaps, of up to 0.3 eV, and an optical one of 0.75 eV. A zero can also be false where the real crystal has a lower symmetry."}, "notes": ["The calculation keeps the crystal's symmetry, so it could miss a gap that needs orbitals or charges to order, or atoms to pair."], "structure": {"cell": {"a": 20.608, "b": 3.813, "c": 5.924, "beta": 106.2}, "sites": [["Cu", "4i", 0.0527, 0, 0.1912], ["Cu", "4i", 0.2723, 0, 0.2044], ["Cu", "4i", 0.3867, 0, 0.1064], ["Sb", "4i", 0.3743, 0, 0.5701], ["S", "4i", 0.0564, 0, 0.8077], ["S", "4i", 0.2865, 0, 0.8086]], "relaxed_in": "r²SCAN", "starting_structure": "a calculated one from the Alexandria database"}, "values": {"band_gap_eV": 0.0, "band_gap_with_spin_orbit_eV": null}, "ground_state": {"method": "r²SCAN", "program": "dft", "energy_above_hull_meV_per_atom": 98, "band_gap_eV": 0.0, "band_gap_with_spin_orbit_eV": 0.0, "magnetic_order": "none"}, "notes_on_the_results": {"notes": ["HSE06 with spin–orbit coupling wasn't run, since so plain a metal would have no gap with it either."]}, "run_times": {"this_property": ["HSE06 single point with band energies (12 atoms, 100 k-points, bands at 8 k-points): 40 s on 16 vCPUs (AMD EPYC).", "HSE06 single point (12 atoms, 100 k-points): 21 s on 16 vCPUs (AMD EPYC).", "Together these used 16 vCPU-minutes."]}}